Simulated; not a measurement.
{"formula": "CaZn6", "space_group": "Pnma", "property": "relaxed structure and formation energy", "method": {"name": "r²SCAN", "program": "dft", "known_error": "On alloys and other crystals with few anions or none in our tests, it missed measured formation enthalpies by 0.05 eV per atom and volumes by 1.5% on average. Its competing phases and elements may have used any of our builds. Put on one zero, their energies agreed within 0.13 meV per atom in nine of ten, but about one magnetic run in fifty ended in another state."}, "notes": ["A learned potential took the relaxation's first steps, and DFT finished it. No distortion of lower symmetry was looked for, except any that an order of spins or orbitals brings, so the crystal may be unstable against one.", "The hull is built from a list of measured and predicted phases of these elements, in the same method. Most of those were relaxed by a learned potential and then loosely by DFT, which in a few left the potential's cell as it was.", "The states at the Fermi level are averaged over about 0.1 eV.", "A label such as Zn1 counts that element's sites, in the structure's order.", "The formation energy is relative to fcc Ca and hcp Zn.", "Our list of phases has no other structure of this formula, so none was compared."], "values": {"formation_energy_eV_per_atom": -0.224, "energy_above_hull_meV_per_atom": 22, "cohesive_energy_eV_per_atom": 1.78, "band_gap_eV": 0.0, "states_at_fermi_level_per_eV_per_atom": 0.22, "unenhanced_sommerfeld_coefficient_mJ_per_K2_per_mol_of_atoms": 0.52, "density_g_per_cm3": 6.28, "volume_Å3_per_atom": 16.33, "magnetic_order": "none", "dimensions_of_bonding": 3, "is_polar": false, "nearest_neighbours_Å": {"Zn–Zn": 2.48, "Ca–Zn": 3.0}, "neighbours": {"Ca": "19 Zn at 3.00 to 3.46 Å", "Zn1": "9 Zn at 2.55 to 3.03 Å and 3 Ca (2 at 3.00 and 1 at 3.02 Å)", "Zn2": "9 Zn at 2.53 to 2.86 Å and 3 Ca (1 at 3.30 and 2 at 3.34 Å) [icosahedron]", "Zn3": "10 Zn at 2.56 to 3.11 Å and 4 Ca (1 at 3.25, 1 at 3.32 and 2 at 3.46 Å)", "Zn4": "8 Zn (5 at 2.56 to 2.67 and 3 at 3.03 to 3.11 Å) and 3 Ca at 3.00 Å", "Zn5": "9 Zn at 2.48 to 2.82 Å and 3 Ca (1 at 3.25, 1 at 3.29 and 1 at 3.39 Å) [icosahedron]"}, "lowest_mixture_of_other_formulas": [{"formula": "CaZn5", "space_group": "P6/mmm", "share_of_atoms": 0.747, "formation_energy_eV_per_atom": -0.263, "structure_is_from": "the Materials Project"}, {"formula": "Ca4Zn51", "space_group": "R-3", "share_of_atoms": 0.254, "formation_energy_eV_per_atom": -0.196, "structure_is_from": "the Materials Project"}], "energy_above_that_mixture_meV_per_atom": 22}, "structure": {"cell": {"a": 8.342, "b": 5.176, "c": 10.589}, "sites": [["Ca", "4c", 0.2395, 0.25, 0.0606], ["Zn", "4c", 0.087, 0.25, 0.5196], ["Zn", "4c", 0.1882, 0.25, 0.752], ["Zn", "4c", 0.3631, 0.25, 0.3589], ["Zn", "4c", 0.438, 0.25, 0.5937], ["Zn", "8d", 0.0662, 0.0107, 0.3096]], "relaxed_in": "r²SCAN", "before_relaxation": {"source": "a calculated one from the Alexandria database", "space_group": "Pnma", "cell": {"a": 8.346, "b": 5.371, "c": 10.703}, "sites": [["Ca", "4c", 0.2404, 0.25, 0.0611], ["Zn", "4c", 0.0932, 0.25, 0.5209], ["Zn", "4c", 0.1872, 0.25, 0.7557], ["Zn", "4c", 0.3633, 0.25, 0.358], ["Zn", "4c", 0.4333, 0.25, 0.5931], ["Zn", "8d", 0.0663, 0.0134, 0.3101]]}}, "notes_on_the_results": {"notes": ["No lower state came from starting with parallel spins."]}, "run_times": {"relaxation_and_ground_state": ["The learned potential PET-MAD, first guess at the structure, which DFT may not use (28 atoms): 15 s on 4 vCPUs (AMD EPYC).", "r²SCAN single point (28 atoms, 24 k-points, spin-polarised): 50 s on 4 vCPUs (Intel Xeon).", "r²SCAN single point, 4 runs (28 atoms): from 6 s (90 k-points, light settings) to 10 s (90 k-points, spin-polarised, light settings) on 16 vCPUs (AMD EPYC), summing to 36 s.", "r²SCAN relaxation (28 atoms, 90 k-points, 5 steps): 19 s on 16 vCPUs (Intel Xeon).", "r²SCAN single point with band energies (28 atoms, 108 k-points, bands at 116 k-points): 22 s on 16 vCPUs (AMD EPYC).", "Together these used 25 vCPU-minutes."]}}